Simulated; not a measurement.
{"molecule": "WF5", "what": "The cross section and rate for the ionisation of tungsten pentafluoride by electrons, with its polarisability, in the gas", "formula": "F5W", "about": "Each species is calculated as one molecule in vacuum, in its lowest form found. Molecules are chosen to fill series, and some have never been made.", "series": ["The ions of MF5, in the gas", "The ions of WF4X, in the gas", "The ions of WX5, in the gas", "The ions of WH₅₋ₙFₙ, in the gas", "The ions of WFₙ, in the gas", "The ions of WF₅₋ₙClₙ, in the gas"], "method": {"structure": "The lowest form found of the neutral, a doublet, from starts that the learned potential OrbMol-v2 proposed. It was relaxed in ωB97X-D3(BJ), in PySCF.", "cross_section": "The binary-encounter-Bethe (BEB) model of Kim and Rudd (Phys. Rev. A 50, 3954), a formula with no fitted constant, on the binding and kinetic energies of Hartree–Fock orbitals from PySCF 2.15.1. Those are in def2-TZVP. The level with the largest share (100%) of the orbital that ωB97X-D3(BJ)'s ion lacks is moved to ωB97M-V's vertical ionisation energy, as is any that lies above that, and the others keep Hartree–Fock's energies, which are often too deep. The rates depend strongly on those levels, so they're rougher than the peak. It's the total over all the ions that a collision gives, but leaves out excitation followed by autoionisation. Orbitals of like energies are listed together. Atoms beyond Ne have that basis uncontracted, and SBKJC core potentials, after Huo and Kim (Chem. Phys. Lett. 319, 576). Ionisation from those cores is left out.", "on_G₀W₀'s_levels": "The same sum, on ωB97X-D3(BJ)'s orbitals in that basis, with their binding energies from PySCF's G₀W₀ (density-fitted, by analytic continuation), and with no level moved. Each estimates a band of the photoelectron spectrum, without spin–orbit coupling, though beyond about 20 eV a real band often breaks up into satellites. Levels that DFT puts deeper than 40 eV only keep DFT's energies, and are marked so. A level's make-up is Löwdin's, in the free atoms' orbitals. Each spin has levels of its own, which only roughly stand for the ion's multiplets.", "dipole_and_polarisability": "ωB97M-V without its VV10 term, in PySCF, with all electrons in x2c-TZVPPall and diffuse functions. The polarisability is the electronic part alone, from the dipole in small static fields."}, "checks_against_measurements": ["On 1 measured peak cross section of a transition metal's compound, BEB on Hartree–Fock's levels is off by 0.30 Å² (2.0%), but that is too few to judge. BEB on G₀W₀'s levels is off by 9.7%.", "The rates, and the cross sections away from the peak, aren't checked.", "On 23 measured first photoelectron bands of transition metals' compounds (mostly closed shells), G₀W₀ is off by a mean of 0.25 eV (2.6%) and at most 0.7 eV, which passes the limit of 5% that was set beforehand. Their deeper levels aren't checked.", "On 16 measured polarisabilities (of hydrides, halides, three metallocenes and OsO4), ωB97M-V is off by a mean of 0.31 Å³ (3.6%), which passes the limit of 6% that was set beforehand, as do its trends. It had no case like this one, so this counts as unchecked."], "vertical_ionisation_energy_eV": {"ωB97M-V": 9.73, "PBE0-D3(BJ)": 9.57, "r²SCAN-D4": 9.14, "B2GP-PLYP-D3(BJ)": 9.43, "CCSD(T)": 9.54}, "Hartree–Fock_orbitals_[binding_eV,kinetic_eV,electrons]": [[12.5, 74.9, 1, "moved to the ionisation energy"], [17.6, 85.5, 8], [18.4, 87.1, 2], [19.1, 83.3, 4], [19.6, 83.9, 4], [20.2, 76.9, 3], [20.8, 75.7, 4], [21.2, 76.8, 2], [21.4, 67.7, 1], [21.7, 79.2, 2], [42.2, 108.3, 2], [43.6, 106.1, 6], [45.0, 105.2, 2], [58.6, 50.8, 2], [60.8, 50.5, 4], [100.3, 37.0, 2], [716.7, 1013.4, 10]], "BEB_cross_section_Å²": {"10 eV": 0.00993, "12 eV": 0.0907, "15 eV": 0.206, "20 eV": 0.6, "30 eV": 2.95, "50 eV": 5.77, "70 eV": 7.1, "100 eV": 7.87, "200 eV": 7.53, "500 eV": 5.13, "1000 eV": 3.3}, "its_peak": {"eV": 125, "Å²": 8.0}, "BEB_rate_coefficient_for_Maxwellian_electrons_m³_per_s": {"kT = 2 eV": {"value": 4.3e-17, "with_the_methods'_highest_and_lowest_ionisation_energies": [4.3e-17, 6.1e-17]}, "kT = 3 eV": {"value": 3.8e-16, "with_the_methods'_highest_and_lowest_ionisation_energies": [3.8e-16, 4.7e-16]}, "kT = 5 eV": {"value": 3.5e-15, "with_the_methods'_highest_and_lowest_ionisation_energies": [3.5e-15, 3.8e-15]}, "kT = 10 eV": {"value": 2.8e-14, "with_the_methods'_highest_and_lowest_ionisation_energies": [2.8e-14, 2.9e-14]}}, "on_G₀W₀'s_levels": {"G₀W₀_levels_[binding_eV,kinetic_eV,electrons,make-up]": [[9.4, 74.8, 1, "62% W 5d, 33% F 2p"], [15.1, 87.0, 6, "98% F 2p"], [15.4, 89.3, 4, "98% F 2p"], [16.5, 84.8, 3, "99% F 2p"], [16.9, 85.4, 5, "98% F 2p"], [17.5, 71.2, 1, "80% F 2p, 20% W 5d"], [17.6, 79.4, 2, "87% F 2p"], [18.1, 69.3, 3, "75% F 2p, 25% W 5d"], [18.1, 78.1, 2, "78% F 2p"], [18.6, 76.7, 2, "76% F 2p"], [19.0, 79.4, 2, "78% F 2p"], [36.1, 110.0, 2, "98% F 2s"], [36.9, 104.5, 2, "85% F 2s"], [37.6, 108.7, 4, "91% F 2s"], [38.5, 106.3, 2, "87% F 2s"], [53.1, 50.2, 3, "96% W 5p", "DFT's"], [54.1, 50.1, 3, "95% W 5p", "DFT's"], [89.3, 37.4, 2, "98% W 5s", "DFT's"], [674.9, 1012.9, 10, "100% F 1s", "DFT's"]], "BEB_cross_section_Å²": {"10 eV": 0.0256, "12 eV": 0.114, "15 eV": 0.237, "20 eV": 1.49, "30 eV": 4.52, "50 eV": 7.76, "70 eV": 9.21, "100 eV": 9.93, "200 eV": 9.2, "500 eV": 6.13, "1000 eV": 3.91}, "its_peak": {"eV": 114, "Å²": 9.99}, "BEB_rate_coefficient_for_Maxwellian_electrons_m³_per_s": {"kT = 2 eV": 6.7e-17, "kT = 3 eV": 6.6e-16, "kT = 5 eV": 5.9e-15, "kT = 10 eV": 4.3e-14}, "agreement": "Its first level, at 9.38 eV, is 3% below ωB97M-V's vertical ionisation energy without its spin–orbit shift. Its peak is 25% above that on Hartree–Fock's levels, and its rate at kT = 3 eV is 73% above theirs."}, "in_ωB97M-V": {"dipole_moment_D": 0.72, "mean_polarisability_Å³": 6.2}, "atoms_in_ωB97X-D3(BJ)_Å": "W 0.000 0.000 0.000; F -0.778 -0.636 -1.534; F -0.742 -1.440 0.970; F 1.668 -0.739 0.181; F 0.745 1.434 -0.976; F -0.764 1.176 1.151", "run_times": ["ωB97X-D3(BJ) relaxations of a neutral species, with its vibrations, and its single points in four functionals and with spin–orbit coupling, and its ions at that structure, its Hartree–Fock orbitals and its dipole in small fields, in PySCF (6 atoms): 899 s on 8 vCPUs (AMD EPYC).", "ωB97X-D3(BJ) single points of a neutral and its cation, with the neutral's Hartree–Fock orbitals and G0W0 levels, in PySCF (6 atoms): 41 s on 4 vCPUs (AMD EPYC)."]}